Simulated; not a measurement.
{"formula": "C7H5MgNO5", "space_group": "P2_1/c", "property": "refractive index and optical absorption", "method": {"name": "r²SCAN+rVV10 by independent particles, moved to HSE06's gap, without excitons, local fields, phonons or spin–orbit coupling", "program": "dft", "known_error": "In our tests on 54 crystals with direct gaps over 1.2 eV, it missed the refractive index measured below the gap by 3% on average, while Abbe numbers were about a quarter too high, and absorption near the edge was often only half the measured."}, "notes": ["Local fields, which are strong in a molecule or a molecular ion, would lower the index most along its bonds, and can halve the birefringence, though they hardly changed a carbonate's.", "The remaining notes are on the crystal's structure and ground state.", "The gap in r²SCAN+rVV10 is typically 20 to 30% too narrow, by our tests."], "structure": {"cell": {"a": 8.795, "b": 9.82, "c": 8.519, "beta": 97.01}, "sites": [["N", "4e", 0.1275, 0.0658, 0.2896], ["H", "4e", 0.0027, 0.2374, 0.589], ["H", "4e", -0.0037, 0.5309, 0.6069], ["H", "4e", 0.2512, 0.6821, 0.066], ["H", "4e", 0.4093, 0.7148, 0.7595], ["H", "4e", 0.4574, 0.6323, 0.9099], ["Mg", "4e", 0.3583, 0.0584, 0.2074], ["C", "4e", 0.005, 0.6818, 0.0211], ["C", "4e", 0.0067, 0.5326, 0.2898], ["C", "4e", 0.1285, 0.1414, 0.4208], ["C", "4e", 0.1448, 0.6505, 0.1071], ["C", "4e", 0.1466, 0.5772, 0.2471], ["C", "4e", 0.2848, 0.1808, 0.501], ["C", "4e", 0.292, 0.5532, 0.3558], ["O", "4e", 0.2767, 0.5138, 0.493], ["O", "4e", 0.2928, 0.2518, 0.1258], ["O", "4e", 0.3852, 0.6313, 0.8115], ["O", "4e", 0.3982, 0.1407, 0.435], ["O", "4e", 0.4154, 0.5799, 0.3023]], "relaxed_in": "r²SCAN+rVV10", "starting_structure": "a measured one from the Crystallography Open Database"}, "values": {"refractive_index_at_long_wavelengths": 1.73, "electronic_permittivity": 2.98, "refractive_index_at_589_nm": 1.76, "refractive_index_at_589_nm_by_polarisation": {"along b": 1.59, "at 12° from c": 1.79, "at 19° from a": 1.9}, "birefringence_at_long_wavelengths": 0.268, "birefringence_at_589_nm": 0.302, "abbe_number": 27, "onset_of_direct_absorption_at_1_per_μm_eV": 4.64, "onset_above_band_gap_eV": 0.07, "onset_of_direct_absorption_at_10_per_μm_eV": 4.91, "direct_absorption_at_589_nm_per_μm": 0, "efficiency_of_an_ideal_solar_cell_0.5_μm_thick_by_direct_absorption_percent": 0.0}, "ground_state": {"method": "r²SCAN+rVV10", "program": "dft", "energy_above_hull_meV_per_atom": 166, "magnetic_order": "none"}, "notes_on_the_results": {"notes": ["Every transition is moved up by 1.19 eV, which makes the least direct gap 4.57 eV, as in HSE06. That is also its band gap.", "The transition across r²SCAN+rVV10's least direct gap, at Γ, is weak: its Kane energy 2|p|²/m is 0.02 eV, as a mean over polarisations. The first transition at that point whose mean Kane energy is 1 eV or more lies 0.64 eV higher.", "Some polarisation reaches 1 per μm at 4.61 eV, and at 4.79 eV all of them do, a spread of 0.18 eV. The first polarisation lies at 39° from a and the last at 30° from c, 88° apart.", "Up to 12 eV, the mean ε₂, smoothed by 0.1 eV, has peaks of 3.4 at 5.4 eV, 3.6 at 6.3 eV, 1.3 at 7.9 eV and 1.7 at 9.5 eV.", "The onsets share the error of HSE06's gap. In our tests on crystals other than halides to which it gave 4 to 6 eV, HSE06 missed 14 measured band gaps by 0.4 eV on average, nearly always too narrow, and 28 edges of absorption by as much, either way."]}, "run_times": {"this_property": ["HSE06 single point with band energies (76 atoms, 8 k-points, bands at 5 k-points): 28 s on 32 vCPUs (AMD EPYC).", "r²SCAN+rVV10 single point with independent-particle optics (76 atoms, 36 k-points, 335 bands, k·p interpolation between the k-points): 76 s on 16 vCPUs (AMD EPYC).", "r²SCAN+rVV10 single point with independent-particle optics (76 atoms, 36 k-points, 1 k-point for the optics, 105 empty bands): 48 s on 16 vCPUs (AMD EPYC).", "Together these used 48 vCPU-minutes."]}}